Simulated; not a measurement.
{"formula": "CaPd3Au2", "space_group": "P6/mmm", "property": "plasma frequency and Fermi velocity", "method": {"name": "r²SCAN", "program": "The DFT code and BoltzTraP2 26.3.1", "known_error": "In our tests on 28 metals, its plasma frequencies missed the measured ones by 13% in the median and were mostly too high, most of all in the magnets Fe and FeSn, at 1.7 and 2.6 times the measured."}, "notes": ["BoltzTraP2 interpolated the bands from 915 irreducible k-points. The sums over the Fermi surface are at 300 K, without spin–orbit coupling. The plasma frequency is Drude's, unscreened. All electrons are taken to have one mean free path λ, which isn't calculated. Correlations that make electrons heavier are left out."], "structure": {"cell": {"a": 5.392, "c": 4.516}, "sites": [["Ca", "1a", 0, 0, 0], ["Pd", "3g", 0.5, 0, 0.5], ["Au", "2c", "1/3", "2/3", 0]], "relaxed_in": "r²SCAN", "starting_structure": "a calculated one from the Alexandria database"}, "values": {"plasma_frequency_eV": 4.48, "rms_fermi_velocity_1e5_m_per_s": 5.64, "resistivity_times_mean_free_path_1e-16_ohm_m2": 15.5, "lowest_plasma_frequency_eV": 3.82, "highest_plasma_frequency_eV": 5.58, "resistivity_times_mean_free_path_along_best_axis_1e-16_ohm_m2": 11.9, "resistivity_times_mean_free_path_along_worst_axis_1e-16_ohm_m2": 18.3}, "ground_state": {"method": "r²SCAN", "program": "dft", "energy_above_hull_meV_per_atom": 0, "magnetic_order": "none"}, "notes_on_the_results": {"notes": ["The plasma frequency is 3.82 eV in the ab plane and 5.58 along c, with a root mean square of 4.48. On their own k-mesh, these sums have 0.46 states per eV and atom at the Fermi level.", "The resistivity times λ is 18.3 × 10⁻¹⁶ Ω m² in the ab plane and 11.9 along c, with a harmonic mean of 15.5."]}, "run_times": {"this_property": ["r²SCAN single point with band energies, 2 runs (6 atoms, 576 k-points): 13 s (bands at 72 k-points) and 16 s (bands at 152 k-points) on 4 vCPUs (AMD EPYC).", "r²SCAN single point with band energies, 5 runs (6 atoms, 576 k-points): from 9 s (bands at 363 k-points) to 15 s (bands at 915 k-points) on 16 vCPUs (AMD EPYC), summing to 58 s.", "BoltzTraP2, band interpolation and Boltzmann transport, 4 runs (6 atoms, 6 bands): from 10 s (363 irreducible k-points) to 15 s (152 irreducible k-points) on 4 vCPUs (Intel Xeon), summing to 51 s.", "Together these used 21 vCPU-minutes."]}}